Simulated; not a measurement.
{"formula": "BaAl2Si2O8", "space_group": "P2_1/c", "property": "Bader charges", "method": {"name": "r²SCAN, with Bader's analysis of the density", "program": "our DFT code", "known_error": "In our tests on over 100 crystals, our DFT code's and VASP's mean charges of an element differed by 0.01 e in the median, and by about 0.3 e at most, in perchlorates, where our DFT code's match a calculation with all the electrons."}, "notes": ["A Bader charge is not an oxidation state: in a salt it's usually smaller, and in an alloy it also counts how the atoms share the space.", "Our own script averages the atoms' charges, and gives any maximum of the density on a bond between two like atoms of a non-metal or metalloid to those atoms.", "The remaining notes are on the crystal's structure and ground state.", "The gap in r²SCAN is typically 20 to 30% too narrow, by our tests."], "structure": {"cell": {"a": 8.588, "b": 9.606, "c": 9.078, "beta": 90.17}, "sites": [["Ba", "4e", 0.249, 0.0887, 0.1028], ["Al", "4e", 0.0724, 0.6932, 0.0638], ["Al", "4e", 0.4306, 0.0785, 0.7246], ["Si", "4e", 0.0628, 0.0834, 0.7321], ["Si", "4e", 0.4409, 0.6988, 0.0684], ["O", "4e", 0.0039, 0.5727, 0.1945], ["O", "4e", 0.0456, 0.6364, 0.6315], ["O", "4e", 0.0502, 0.1849, 0.5905], ["O", "4e", 0.2408, 0.0885, 0.794], ["O", "4e", 0.265, 0.6646, 0.0199], ["O", "4e", 0.4404, 0.1846, 0.57], ["O", "4e", 0.4558, 0.6407, 0.6278], ["O", "4e", 0.4993, 0.5903, 0.1962]], "relaxed_in": "r²SCAN", "starting_structure": "a measured one from the Crystallography Open Database"}, "values": {"mean_charges_e": {"Ba": 1.7, "Al": 2.58, "Si": 3.33, "O": -1.69}, "mean_basin_volumes_Å3": {"Ba": 25.6, "Al": 3.5, "Si": 2.8, "O": 18.3}}, "ground_state": {"method": "r²SCAN", "program": "our DFT code", "energy_above_hull_meV_per_atom": 0, "magnetic_order": "none"}, "run_times": {"this_property": ["Our DFT code, r²SCAN single point with Bader charges (52 atoms, 54 k-points): 36 s on 16 vCPUs (AMD EPYC)."]}}